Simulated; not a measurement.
{"formula": "MgRuIn", "space_group": "Cmcm", "property": "orbital make-up of the electronic states", "method": {"name": "r²SCAN, with Löwdin's projections of the states", "program": "our DFT code", "known_error": "In our tests on 61 crystals, our DFT code and VASP agreed within 0.05 eV on a centre and 1 point on a share nine times in ten, but another choice of orbitals often changes a share by 10 to 60% of itself, and typically moves a centre by 0.1 eV, or by 0.3 for an early metal's d and 0.7 for a metal's p."}, "notes": ["Our DFT code projects the states on free atoms' orbitals, made orthogonal by Löwdin's method, and our own script averages over energy, so counts and shares are approximate.", "A shell's centre is the mean energy of the middle 80% of its filled states, over all its element's atoms, and its marks are the means around their 10% and 90% points. Its count includes its share of the bonds, so a formally empty shell has one too.", "Energies are from the Fermi level, and states are counted down to −12 eV, or −17 for In 5s and In 5p. A shell may have gaps between its marks, so its centre is a mean and needn't be a level. Weight in a distant band can pull a mark far out, and the centre too.", "Densities of states are of both spins, and are converged to about 5%, except beside narrow peaks and in dips. Those at the Fermi level are averaged over about 0.1 eV, so beside a steep edge they take in its tail.", "The rest of the states lies in shells that aren't named, such as most elements' outer s, or in no orbital, as between the atoms. Most metals' empty p shells aren't projected on, so their neighbours' counts and shares take in part of that weight.", "These states are calculated without spin–orbit coupling, which would split In 5p."], "structure": {"cell": {"a": 4.611, "b": 9.846, "c": 4.636}, "sites": [["Mg", "4c", 0, 0.101, 0.25], ["Ru", "4c", 0, 0.7502, 0.25], ["In", "4c", 0, 0.3954, 0.25]], "relaxed_in": "r²SCAN", "starting_structure": "a calculated one from the Alexandria database"}, "values": {"filled_shells": {"Ru 4d": {"electrons_per_atom": 7.8, "centre_eV": -1.45, "lower_mark_eV": -3.4, "upper_mark_eV": -0.4}, "In 5s": {"electrons_per_atom": 1.2, "centre_eV": -6.04, "lower_mark_eV": -8.1, "upper_mark_eV": -2.3}, "In 5p": {"electrons_per_atom": 2.5, "centre_eV": -3.03, "lower_mark_eV": -6.1, "upper_mark_eV": -0.8}}, "states_at_the_fermi_level_per_eV_per_atom": 0.43, "mean_states_per_eV_per_atom_in_ranges_from_the_fermi_level": {"−1.5 to 0 eV": 1.17, "−0.3 to 0 eV": 0.81, "0 to 0.3 eV": 0.29, "0 to 1.5 eV": 0.36}, "shares_at_the_fermi_level_percent": {"Ru 4d": 67, "In 5p": 19, "In 5s": 4, "the rest": 10}, "states_at_the_fermi_level_per_eV_per_atom_of_its_element": {"Ru 4d": 0.87, "In 5s": 0.054, "In 5p": 0.24}}, "ground_state": {"method": "r²SCAN", "program": "our DFT code", "energy_above_hull_meV_per_atom": 90, "magnetic_order": "none"}, "notes_on_the_results": {"notes": ["Within 1.5 eV of the Fermi level the density of states, per eV and atom and averaged over about 0.1 eV, is highest (1.75) at −0.85 eV. It stays above half of that from −1.08 to −0.18 eV. Within 1.5 eV of the Fermi level it is lowest (0.19) at +0.90 eV."]}, "run_times": {"this_property": ["Our DFT code, r²SCAN single point with density of states (6 atoms, 648 k-points, 3,584-point k-mesh for the density of states): 24 s on 16 vCPUs (Intel Xeon)."]}}